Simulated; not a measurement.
{"formula": "NaMgNpBr6", "space_group": "P-31c", "property": "Bader charges", "method": {"name": "r²SCAN+U (U = 1 eV on Np), with Bader's analysis of the density", "program": "our DFT code", "known_error": "In our tests on over 100 crystals, our DFT code's and VASP's mean charges of an element differed by 0.01 e in the median, and by about 0.3 e at most, in perchlorates, where our DFT code's match a calculation with all the electrons."}, "notes": ["A Bader charge is not an oxidation state: in a salt it's usually smaller, and in an alloy it also counts how the atoms share the space.", "Our own script averages the atoms' charges, and gives any maximum of the density on a bond between two like atoms of a non-metal or metalloid to those atoms.", "The values leave out spin–orbit coupling.", "The remaining notes are on the crystal's structure and ground state.", "The ground state's moments on neptunium are the spins alone, without the orbital moments that spin–orbit coupling brings. The real moments on neptunium, and their order, may be quite different, or they may vanish.", "With spin–orbit coupling a gap in r²SCAN+U is usually too narrow, so it needn't be nearer the real one than the gap without.", "r²SCAN+U can choose the wrong magnetic order, or give one to a crystal that really has none."], "caution": "The crystal's structure or ground state is in some doubt; see the notes after the results.", "values": {"mean_charges_e": {"Na": 0.89, "Mg": 1.72, "Np": 2.01, "Br": -0.77}, "mean_basin_volumes_Å3": {"Na": 10.4, "Mg": 6.0, "Np": 22.4, "Br": 41.1}}, "structure": {"cell": {"a": 7.167, "c": 12.941}, "sites": [["Na", "2b", 0, 0, 0], ["Mg", "2c", "1/3", "2/3", 0.25], ["Np", "2d", "2/3", "1/3", 0.25], ["Br", "12i", 0.0243, 0.3623, 0.1302]], "relaxed_in": "r²SCAN+U (U = 1 eV on Np)", "starting_structure": "a calculated one from the Alexandria database"}, "ground_state": {"method": "r²SCAN+U", "program": "our DFT code", "energy_above_hull_meV_per_atom": 37, "magnetic_order": "ferromagnetic", "kind_of_order_is_decided_in_this_method": false}, "notes_on_the_results": {"notes": ["The remaining notes are on the crystal's structure and ground state.", "The magnetic order is undecided, since the lowest states are too close to rank with confidence. The spins lie 7.2 Å or more apart and hardly couple, so they would be paramagnetic at all but the lowest temperatures."]}, "run_times": {"this_property": ["Our DFT code, r²SCAN+U single point with Bader charges (18 atoms, 75 k-points, spin-polarised): 51 s on 16 vCPUs (Intel Xeon)."]}}